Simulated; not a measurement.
{"conductor": "NbAs (TaAs type)", "space_group": "I4_1md (109)", "shape": "a free-standing (100) film", "atoms_in_the_bare_cut's_repeat": "Nb14As14", "nominal_thickness_nm_at_r²SCAN's_lattice": 1.21, "series": ["The (100) films of NbAs (TaAs type)", "Conductors' bare films of about 1.15 nm in thickness"], "about": "The ballistic conductance counts the channels that are open along the current, with the atoms at rest. It's the most that this perfect periodic structure could pass, with ideal contacts, and isn't a resistivity: a real line conducts far less once it's longer than a mean free path, and roughness can scatter its surface's states most.", "method": "Plane-wave PAW DFT in VASP, in r²SCAN, PBEsol, RPBE and PBEsol+SOC, at 450 eV, with the datasets As and Nb_pv, about 15 Å of vacuum and no dipole correction. The structure is r²SCAN's, and in PBEsol and RPBE it's scaled evenly to that method's own bulk volume, without being relaxed again. PBEsol+SOC adds spin–orbit coupling to PBEsol's converged potential, without further self-consistency. The self-consistent run, which gives the work function, has a Gaussian smearing of 0.06 eV, and k-points that span 60 Å or more. In its fixed potential we took the bands and their slopes at 85 k-points in r²SCAN. Our own script then continued each level linearly across its cell of that mesh, found the chemical potential at 300 K, and averaged the number of open channels over the electrons' energies. The bulk's values are calculated likewise, along the same direction, with our tests' finer mesh and shorter step, which may still leave them a few per cent too high. The nominal thickness is that of a layer that holds the conductor's atoms at the bulk's mean volume for an atom. The excess energy is at 0 K, over as much of the bulk crystal as its atoms make. 1 fΩ m² is 10⁻¹⁵ Ω m², and one quantum is 77.5 µS.", "structure_found_by": "It's a flat cut through the crystal. It keeps r²SCAN's bulk lattice along its plane, in the shortest repeat. PBEsol relaxed all its atoms, both as cut and from a shaken start with no symmetry. The shaken one ended no lower, to within 9 meV, so r²SCAN then relaxed the other. Longer repeats and other packings weren't searched, so it needn't be the lowest form, and a real film might reconstruct or break up. r²SCAN's relaxation has 0.1 eV of smearing, and k-points that span 40 Å or more. With those it also tried a start with parallel moments and one with mixed signs. The cell is 0.030 eV lower with moments, so it was relaxed again with them, and the other methods start from those. Each method's final run also started from larger moments, whose state is taken, with no further relaxation, if it's over 3 meV lower. Another magnetic order may be lower still.", "tests": "Our sums gave free electrons' exact conductance within 1% in one, two and three dimensions, but they can miscount at a node or a small gap, usually upwards, unless the mesh there is very fine. Several metals' bulk conductances are within about 1% of those that a second code, our DFT code, gave by another method, and CoSi's and CuAl2's within 3%. A finer mesh moved most tested bulks' by at most about 1%. In seven films, of Cu, Ru, Mo, NiAl, MoP, CoSi and NbAs, a cutoff of 600 eV, 5 Å more vacuum, denser k-points or a finer mesh for the bands moved r²SCAN's conductance by at most 1.1%, its excess energy by 0.4% and its work function by 0.03 eV (0.7%). ", "lab_check": "The conductance hasn't been checked against measurements. The work functions missed our check, on 24 clean faces of ten elements, in films of 1.5 nm or more, against Derry, Kern and Worth's recommended values (as arXiv:1902.07811 quotes them). On average r²SCAN's were 0.28 eV (5.9%) off, PBEsol's 0.20 eV (4.2%) and RPBE's 0.41 eV (8.7%), mostly too low, where our mark was 5%. Their changes between faces were 38 to 43% off, against a mark of 35%, though about 89% had the right sign.", "doubts": ["Some of these results are doubtful; see the notes after them."], "results": {"r²SCAN": {"ballistic_conductance_along": {"[010]": {"in_quanta_of_2e2_over_h_per_nm_of_width": 2.97, "per_area_of_the_cross_section_per_fOhm_m2": 0.19, "the_bulk's_per_fOhm_m2": 0.0468, "over_the_bulk's": 4.05, "quanta_with_the_chemical_potential_shifted_by_eV": {"-0.2": 5.2, "-0.1": 5.38, "+0.1": 2.6, "+0.2": 2.94}, "percent_in_the_up_spin": 52, "conductivity_over_the_bulk's_if_all_states_had_one_lifetime": 2.07}, "[001]": {"in_quanta_of_2e2_over_h_per_nm_of_width": 1.47, "per_area_of_the_cross_section_per_fOhm_m2": 0.0936, "the_bulk's_per_fOhm_m2": 0.021, "over_the_bulk's": 4.45, "quanta_with_the_chemical_potential_shifted_by_eV": {"-0.2": 2.06, "-0.1": 2.93, "+0.1": 1.32, "+0.2": 1.6}, "percent_in_the_up_spin": 59, "conductivity_over_the_bulk's_if_all_states_had_one_lifetime": 2.5}}, "density_of_states_at_the_chemical_potential_per_eV_and_atom_of_the_conductor": 0.339, "the_bulk's_density_of_states": 0.0445, "work_function_eV": 4.65, "excess_energy_eV_per_atom": 0.432, "excess_energy_per_nominal_surface_J_m2": 2.37, "moments_in_the_atoms'_spheres_muB": {"least": -0.2, "most": 0.49, "sum": 0.7}}, "PBEsol": {"lengths_scaled_by": 0.9915, "ballistic_conductance_along": {"[010]": {"in_quanta_of_2e2_over_h_per_nm_of_width": 4.32, "per_area_of_the_cross_section_per_fOhm_m2": 0.278, "the_bulk's_per_fOhm_m2": 0.0501, "over_the_bulk's": 5.56, "quanta_with_the_chemical_potential_shifted_by_eV": {"-0.2": 5.14, "-0.1": 5.79, "+0.1": 3.06, "+0.2": 2.95}, "conductivity_over_the_bulk's_if_all_states_had_one_lifetime": 2.24}, "[001]": {"in_quanta_of_2e2_over_h_per_nm_of_width": 2.21, "per_area_of_the_cross_section_per_fOhm_m2": 0.142, "the_bulk's_per_fOhm_m2": 0.0226, "over_the_bulk's": 6.31, "quanta_with_the_chemical_potential_shifted_by_eV": {"-0.2": 2.65, "-0.1": 2.79, "+0.1": 1.49, "+0.2": 2.19}, "conductivity_over_the_bulk's_if_all_states_had_one_lifetime": 3.65}}, "density_of_states_at_the_chemical_potential_per_eV_and_atom_of_the_conductor": 0.579, "the_bulk's_density_of_states": 0.0483, "work_function_eV": 4.61, "excess_energy_eV_per_atom": 0.455, "excess_energy_per_nominal_surface_J_m2": 2.54, "moments_in_the_atoms'_spheres_muB": "none"}, "RPBE": {"lengths_scaled_by": 1.0074, "ballistic_conductance_along": {"[010]": {"in_quanta_of_2e2_over_h_per_nm_of_width": 3.37, "per_area_of_the_cross_section_per_fOhm_m2": 0.214, "the_bulk's_per_fOhm_m2": 0.0495, "over_the_bulk's": 4.32, "quanta_with_the_chemical_potential_shifted_by_eV": {"-0.2": 4.97, "-0.1": 5.28, "+0.1": 3.07, "+0.2": 3.41}, "percent_in_the_up_spin": 47, "conductivity_over_the_bulk's_if_all_states_had_one_lifetime": 1.87}, "[001]": {"in_quanta_of_2e2_over_h_per_nm_of_width": 1.71, "per_area_of_the_cross_section_per_fOhm_m2": 0.108, "the_bulk's_per_fOhm_m2": 0.0224, "over_the_bulk's": 4.83, "quanta_with_the_chemical_potential_shifted_by_eV": {"-0.2": 2.44, "-0.1": 2.67, "+0.1": 1.68, "+0.2": 2.13}, "percent_in_the_up_spin": 49, "conductivity_over_the_bulk's_if_all_states_had_one_lifetime": 2.69}}, "density_of_states_at_the_chemical_potential_per_eV_and_atom_of_the_conductor": 0.503, "the_bulk's_density_of_states": 0.0529, "work_function_eV": 4.38, "excess_energy_eV_per_atom": 0.375, "excess_energy_per_nominal_surface_J_m2": 2.03, "moments_in_the_atoms'_spheres_muB": {"least": -0.05, "most": 0.31, "sum": 0.67}}, "PBEsol+SOC": {"lengths_scaled_by": 0.9915, "ballistic_conductance_along": {"[010]": {"in_quanta_of_2e2_over_h_per_nm_of_width": 3.98, "per_area_of_the_cross_section_per_fOhm_m2": 0.256, "the_bulk's_per_fOhm_m2": 0.0419, "over_the_bulk's": 6.11, "quanta_with_the_chemical_potential_shifted_by_eV": {"-0.2": 5.02, "-0.1": 5.33, "+0.1": 2.93, "+0.2": 2.69}, "conductivity_over_the_bulk's_if_all_states_had_one_lifetime": 2.49}, "[001]": {"in_quanta_of_2e2_over_h_per_nm_of_width": 2.03, "per_area_of_the_cross_section_per_fOhm_m2": 0.131, "the_bulk's_per_fOhm_m2": 0.0199, "over_the_bulk's": 6.57, "quanta_with_the_chemical_potential_shifted_by_eV": {"-0.2": 2.28, "-0.1": 2.5, "+0.1": 1.5, "+0.2": 2.13}, "conductivity_over_the_bulk's_if_all_states_had_one_lifetime": 4.02}}, "density_of_states_at_the_chemical_potential_per_eV_and_atom_of_the_conductor": 0.58, "the_bulk's_density_of_states": 0.0473}}, "agreement_on_the_conductance_per_area": {"[010]": {"range_across_methods_as_percent_of_their_mean": 38, "it_is": "above the bulk's in every method"}, "[001]": {"range_across_methods_as_percent_of_their_mean": 41, "it_is": "above the bulk's in every method"}}, "inside_the_film": {"about": "In r²SCAN. The shares of the conductance along [010] weigh each state by its projections on the atoms' spheres, which favour d orbitals.", "layers": 7, "spacings_of_the_top_layers_in_the_bulk_and_here_A": [[1.735, 1.673], [1.735, 1.766], [1.735, 1.735]], "percent_of_the_conductance_by_layer_from_the_top": [["Nb2As2", 21.4], ["Nb2As2", 12.8], ["Nb2As2", 12.1], ["Nb2As2", 7.4], ["Nb2As2", 12.0], ["Nb2As2", 12.8], ["Nb2As2", 21.5]]}, "structure_in_r²SCAN": {"repeat_A": [[3.4692, 0.0, 0.0], [0.0, 11.7848, 0.0]], "currents'_directions": {"[010]": [1.0, 0.0, 0.0], "[001]": [0.0, -1.0, 0.0]}, "atoms_A": [["As", 1.735, 3.994, 7.469], ["As", 0.0, 7.062, 7.443], ["Nb", 1.735, 9.003, 7.615], ["Nb", 0.0, -0.365, 7.575], ["As", 0.0, 9.758, 9.389], ["As", 1.735, 0.935, 9.116], ["Nb", 0.0, 3.006, 9.172], ["Nb", 1.735, 5.931, 9.118], ["As", 1.735, 3.945, 10.927], ["As", 0.0, 6.822, 10.949], ["Nb", 1.735, 8.791, 11.032], ["Nb", 0.0, 0.046, 10.952], ["As", 0.0, 9.853, 12.7], ["As", 1.735, 1.012, 12.7], ["Nb", 0.0, 2.988, 12.7], ["Nb", 1.735, 5.888, 12.7], ["As", 1.735, 3.945, 14.473], ["As", 0.0, 6.822, 14.451], ["Nb", 1.735, 8.791, 14.368], ["Nb", 0.0, 0.046, 14.448], ["As", 0.0, 9.758, 16.011], ["As", 1.735, 0.935, 16.284], ["Nb", 0.0, 3.006, 16.228], ["Nb", 1.735, 5.931, 16.282], ["As", 1.735, 3.994, 17.931], ["As", 0.0, 7.062, 17.957], ["Nb", 1.735, 9.003, 17.785], ["Nb", 0.0, -0.365, 17.825]], "their_moments_muB": [0.0, 0.01, -0.2, 0.51, -0.01, -0.01, 0.02, 0.02, 0.0, 0.0, 0.05, 0.0, 0.0, 0.0, -0.02, 0.0, 0.0, 0.0, 0.05, 0.0, -0.01, -0.01, 0.02, 0.02, 0.0, 0.01, -0.2, 0.51]}, "notes_on_the_results": {"doubts": ["It has moments in r²SCAN, unlike the bulk in these runs. r²SCAN tends to overestimate a metal's moments, so they may be too large or spurious.", "The methods differ by over half on the largest moment, which is part of their spread.", "In r²SCAN and RPBE the conductance changes by over half within 0.1 eV of the chemical potential, so a small error in the levels would move it much."]}, "run_times": ["r²SCAN relaxation of a bulk crystal, in VASP, 2 runs (4 atoms): 49 to 277 s each on 16 vCPUs (AMD EPYC).", "r²SCAN bands of a bulk crystal, in VASP (4 atoms): 8,225 s on 32 vCPUs (AMD EPYC).", "PBEsol relaxation of a bulk crystal, in VASP, 2 runs (4 atoms): 22 to 97 s each on 16 vCPUs (AMD EPYC, Intel Xeon).", "PBEsol bands of a bulk crystal, in VASP (4 atoms): 2,937 s on 32 vCPUs (AMD EPYC).", "RPBE relaxation of a bulk crystal, in VASP, 2 runs (4 atoms): 27 to 112 s each on 16 vCPUs (AMD EPYC, Intel Xeon).", "RPBE bands of a bulk crystal, in VASP (4 atoms): 5,113 s on 32 vCPUs (AMD EPYC).", "PBEsol bands with spin–orbit coupling of a bulk crystal, in VASP (4 atoms): 16,429 s on 32 vCPUs (AMD EPYC).", "PBEsol relaxation of a film, in VASP, 2 runs (28 atoms): 2,986 to 3,450 s each on 32 vCPUs (Intel Xeon).", "r²SCAN relaxation of a film, in VASP, 2 runs (28 atoms): 1,396 to 11,705 s each on 32 vCPUs (Intel Xeon).", "r²SCAN single point of a film, in VASP, 3 runs (28 atoms): 1,044 to 5,440 s each on 32 vCPUs (AMD EPYC).", "r²SCAN bands of a film, in VASP (28 atoms): 10,683 s on 32 vCPUs (Intel Xeon).", "r²SCAN single point of a bulk crystal, in VASP (4 atoms): 173 s on 16 vCPUs (Intel Xeon).", "PBEsol bands of a film, in VASP (28 atoms): 5,727 s on 32 vCPUs (Intel Xeon).", "PBEsol single point of a film, in VASP (28 atoms): 2,932 s on 32 vCPUs (AMD EPYC).", "PBEsol single point of a bulk crystal, in VASP (4 atoms): 72 s on 16 vCPUs (AMD EPYC).", "RPBE bands of a film, in VASP (28 atoms): 3,679 s on 32 vCPUs (Intel Xeon).", "RPBE single point of a film, in VASP (28 atoms): 1,854 s on 32 vCPUs (Intel Xeon).", "RPBE single point of a bulk crystal, in VASP (4 atoms): 56 s on 16 vCPUs (Intel Xeon).", "PBEsol bands with spin–orbit coupling of a film, in VASP (28 atoms): 7,745 s on 32 vCPUs (Intel Xeon)."]}